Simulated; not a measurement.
{"title": "Be dissolved in hexagonal VN", "series": ["Be in conducting nitrides, between the sites", "Be in conducting nitrides, on a metal's site", "Be in conducting nitrides, on a non-metal's site", "Guests in hexagonal VN, between the sites", "Guests in hexagonal VN, on the N site", "Guests in hexagonal VN, on the V site"], "method": "Plane-wave PAW DFT in our DFT code, in a neutral periodic cell of the ideal crystal, of fixed size, at 0 K, with no zero-point energy or spin–orbit coupling. The learned potential PET-OMat-S 1.0 proposed starting structures, and gives none of the values. r²SCAN relaxed them with quicker settings: a 2×2×2 k-mesh, a smearing of 0.2 eV, coarser grids, larger cores for a host's late metals, and plane waves that fade out around 390 eV. r²SCAN's energies are single points at those structures, on a 6×6×6 mesh (interpolated from a coarser one) with that cutoff at 510 eV and a search for lower electronic and magnetic states, and are extrapolated from a smearing of 0.1 eV to none. PBEsol, RPBE and optB86b-vdW gave single points on the coarse mesh, with spin only where r²SCAN has moments and with those structures stretched to each one's own lattice, and take r²SCAN's correction for the mesh.", "definitions": "A solution energy is that of putting one guest atom in the crystal, and is positive where that costs energy. The guest comes from hexagonal close-packed Be. A removed host atom goes to a reservoir at either of two limits. Each is where the host meets that pure element (body-centred cubic V; N₂ gas) or, if that comes first, where the other element's vacancies cost nothing. Each method has its own limits, which are named as in r²SCAN. These are outer bounds, which ignore antisites, the host's other compounds and any that the guest would form. A relaxation volume is by how much the defect would swell the crystal at a fixed shape (which the bulk modulus also assumes), from the cell's pressure. The strain energy is roughly what that swelling would take off the solution energy, and hasn't been taken off. A route's highest saddle includes the making of any vacancy, and so is its activation energy in equilibrium, along its easiest direction. Routes and sites that aren't listed aren't compared, and may be lower.", "known_errors": "These solution energies haven't been checked against measurements. Interstitials' barriers in compounds haven't been checked against measurements. In compounds, activation energies were on average 51% off the measured ones, and 9 of 10 were too high. That misses our mark for the values. In tests, a final mesh 1.6 times as dense moved 9 solution energies by 0.03 eV on average (0.9% of their size, and 0.06 eV at most). Cells of twice the size moved 15 solution energies by 0.05 eV on average (1.4% of their size, and 0.19 eV at most). VASP in our DFT code's place moved 9 solution energies by 0.01 eV on average (0.3% of their size, and 0.03 eV at most).", "doubts": ["Some of these results are doubtful; see the notes after them."], "host": {"name": "hexagonal VN", "structure": "WC type", "space_group": "P-6m2 (187)", "r²SCAN lattice constants, Å": [2.728, 2.728, 2.633], "r²SCAN bulk modulus, GPa": 359, "supercell": "128 sites, at least 10.53 Å from their images", "formation energy, eV per atom": {"r²SCAN": -1.35, "PBEsol": -1.38, "RPBE": -0.97, "optB86b-vdW": -1.37}, "r²SCAN mean Bader charges, e": {"V": 1.49, "N": -1.49}, "r²SCAN chemical potentials, in eV from the pure elements'": {"V-rich": {"V": 0.0, "N": -2.71}, "N-rich": {"V": -2.71, "N": 0.0}}}, "sites": {"on the V site": {"solution energy, eV": {"against pure V": {"r²SCAN": 3.57, "PBEsol": 3.6, "RPBE": 3.24, "optB86b-vdW": 3.51}, "V-rich": {"r²SCAN": 3.57, "PBEsol": 3.6, "RPBE": 3.24, "optB86b-vdW": 3.51}, "N-rich": {"r²SCAN": 0.86, "PBEsol": 0.84, "RPBE": 1.3, "optB86b-vdW": 0.77}}, "agreement": "r²SCAN, PBEsol, RPBE and optB86b-vdW put its value against pure V from 3.24 to 3.60 eV, a spread of 10% of r²SCAN's value.", "in r²SCAN": {"guest's nearest atoms' distances, Å": {"N": [1.79, 1.79, 1.79], "V": [2.25]}, "guest's Bader charge, e": 1.71, "guest's Bader volume, Å³": 1.8, "guest's moment, μB": 0.02, "relaxation volume, Å³": -0.6, "those distances in the perfect crystal, Å": {"N": [2.05, 2.05, 2.05, 2.05, 2.05, 2.05], "V": [2.63, 2.63]}, "guest's distance from the site, Å": 0.42, "largest move of a host atom, Å": 0.08, "strain energy of the fixed cell, eV": 0.0, "atoms around the guest (x y z from it, Å)": "N 0.00 1.55 0.91; N -1.34 -0.77 0.91; N 1.34 -0.77 0.91; V 0.00 0.00 2.25; N 0.00 1.63 -1.78; N -1.41 -0.81 -1.78; N 1.41 -0.81 -1.78; V 1.35 2.36 -0.43; V -1.35 2.36 -0.43; V -2.72 -0.01 -0.43; V -1.37 -2.36 -0.43; V 2.73 -0.01 -0.43; V 1.37 -2.36 -0.43; V 0.00 0.00 -2.97; N 2.72 1.57 0.89; N -2.72 1.57 0.89; N 0.00 -3.14 0.89"}}, "on the N site": {"solution energy, eV": {"against pure N": {"r²SCAN": 6.87, "PBEsol": 6.69, "RPBE": 5.69, "optB86b-vdW": 6.56}, "V-rich": {"r²SCAN": 4.16, "PBEsol": 3.93, "RPBE": 3.74, "optB86b-vdW": 3.83}, "N-rich": {"r²SCAN": 6.87, "PBEsol": 6.69, "RPBE": 5.69, "optB86b-vdW": 6.56}}, "agreement": "r²SCAN, PBEsol, RPBE and optB86b-vdW put its value against pure N from 5.69 to 6.87 eV, a spread of 17% of r²SCAN's value.", "in r²SCAN": {"guest's nearest atoms' distances, Å": {"V": [2.12, 2.12, 2.12, 2.12, 2.12, 2.12], "N": [2.63, 2.63, 2.73, 2.73, 2.73, 2.74, 2.74, 2.74]}, "guest's Bader charge, e": 1.02, "guest's Bader volume, Å³": 3.4, "guest's moment, μB": 0.0, "relaxation volume, Å³": 5.5, "those distances in the perfect crystal, Å": {"V": [2.05, 2.05, 2.05, 2.05, 2.05, 2.05], "N": [2.63, 2.63]}, "guest's distance from the site, Å": 0.0, "largest move of a host atom, Å": 0.07, "strain energy of the fixed cell, eV": 0.03, "atoms around the guest (x y z from it, Å)": "V -1.42 0.82 -1.34; V -1.42 0.82 1.34; V 0.00 -1.64 -1.34; V 0.00 -1.64 1.34; V 1.43 0.82 -1.34; V 1.43 0.82 1.34; N 0.00 0.00 -2.63; N 0.00 0.00 2.63; N -2.73 0.01 0.00; N -1.35 -2.37 0.00; N -1.37 2.36 0.00; N 1.38 2.36 0.00; N 1.36 -2.37 0.00; N 2.74 0.01 0.00; V -2.72 -1.57 1.32; V -2.72 -1.57 -1.32; V 0.00 3.15 -1.32; V 0.00 3.15 1.32; V 2.73 -1.57 -1.32; V 2.73 -1.57 1.32"}}, "added, as an interstitial": {"solution energy, eV": {"r²SCAN": 1.96, "PBEsol": 1.96, "RPBE": 1.92, "optB86b-vdW": 1.9}, "agreement": "r²SCAN, PBEsol, RPBE and optB86b-vdW put it from 1.90 to 1.96 eV, a spread of 3% of r²SCAN's value.", "in r²SCAN": {"form": "The guest lies off the sites, 1.57 Å from the nearest.", "guest's nearest atoms' distances, Å": {"N": [1.59, 1.59, 1.59]}, "guest's Bader charge, e": 1.31, "guest's Bader volume, Å³": 2.2, "guest's moment, μB": 0.0, "relaxation volume, Å³": 6.3, "atoms around the guest (x y z from it, Å)": "N 0.00 -1.59 0.00; N 1.38 0.80 0.00; N -1.38 0.80 0.00; V 1.42 -0.82 1.37; V -1.42 -0.82 1.37; V 1.42 -0.82 -1.37; V -1.42 -0.82 -1.37; V 0.00 1.64 -1.37; V 0.00 1.64 1.37; N -1.37 0.79 2.65; N -1.37 0.79 -2.65; N 1.37 0.79 2.65; N 0.00 -1.59 2.65; N 1.37 0.79 -2.65; N 0.00 -1.59 -2.65; N 2.74 -1.58 0.00; N -2.74 -1.58 0.00; N 0.00 3.16 0.00; V -2.74 1.58 -1.33; V -2.74 1.58 1.33; V 2.74 1.58 1.33; V 2.74 1.58 -1.33", "strain energy of the fixed cell, eV": 0.04}}}, "compared": {"V-rich": {"lowest of these sites": {"r²SCAN": "interstitial", "PBEsol": "interstitial", "RPBE": "interstitial", "optB86b-vdW": "interstitial"}, "each route's highest saddle over the guest on its lowest site, eV": {"as an interstitial": {"r²SCAN": 5.07, "PBEsol": 5.11, "RPBE": 4.74, "optB86b-vdW": 4.92}, "by V vacancies": {"r²SCAN": 7.7, "PBEsol": 8.01, "RPBE": 6.68, "optB86b-vdW": 7.8}, "by N vacancies": {"r²SCAN": 5.36, "PBEsol": 5.13, "RPBE": 4.68, "optB86b-vdW": 5.09}}, "lowest of these routes": {"r²SCAN": "as an interstitial", "PBEsol": "as an interstitial", "RPBE": "by N vacancies", "optB86b-vdW": "as an interstitial"}}, "N-rich": {"lowest of these sites": {"r²SCAN": "V site", "PBEsol": "V site", "RPBE": "V site", "optB86b-vdW": "V site"}, "each route's highest saddle over the guest on its lowest site, eV": {"as an interstitial": {"r²SCAN": 6.17, "PBEsol": 6.23, "RPBE": 5.36, "optB86b-vdW": 6.05}, "by V vacancies": {"r²SCAN": 3.39, "PBEsol": 3.62, "RPBE": 3.41, "optB86b-vdW": 3.46}, "by N vacancies": {"r²SCAN": 11.88, "PBEsol": 11.76, "RPBE": 9.19, "optB86b-vdW": 11.69}}, "lowest of these routes": {"r²SCAN": "by V vacancies", "PBEsol": "by V vacancies", "RPBE": "by V vacancies", "optB86b-vdW": "by V vacancies"}}}, "notes_on_the_results": {"doubts": ["The final run for the guest on the V site fell 0.15 eV into another electronic or magnetic state, and the atoms weren't relaxed again.", "The route by V vacancies has doubts, which its own record lists.", "The route by N vacancies has doubts, which its own record lists."]}, "run_times": ["r²SCAN relaxation of the perfect supercell, in our DFT code (128 atoms): 50 s on 16 vCPUs (AMD EPYC).", "r²SCAN single points at the full cutoff, on the fine mesh with a search for lower electronic states, and on the coarse mesh, in our DFT code (128 atoms): 379 s on 32 vCPUs (AMD EPYC).", "single points in PBEsol, RPBE, optB86b-vdW, in our DFT code (128 atoms): 97 s on 8 vCPUs (AMD EPYC).", "relaxations of a reference crystal or molecule in each functional, in our DFT code, 8 runs (1 to 2 atoms): 6 to 26 s each on 8 vCPUs (AMD EPYC).", "a search for single sites' forms with the learned potential PET-OMat-S 1.0, which only proposes structures, 2 runs (128 atoms): 50 to 61 s each on 4 vCPUs (Intel Xeon).", "r²SCAN relaxations of one site, in our DFT code, 2 runs (128 atoms): 101 to 130 s each on 8 vCPUs (AMD EPYC 9755).", "r²SCAN single points at the full cutoff, on the fine mesh with a search for lower electronic states, and on the coarse mesh, in our DFT code, 4 runs (128 to 129 atoms): 37 to 179 s each on one H100.", "single points in PBEsol, RPBE, optB86b-vdW, in our DFT code, 3 runs (128 to 129 atoms): 16 to 36 s each on one H100.", "a search for forms and paths with the learned potential PET-OMat-S 1.0, which only proposes structures (129 atoms): 691 s on 8 vCPUs (Intel Xeon).", "a stretch of the search for the lowest path, which is many r²SCAN relaxations and elastic bands, in our DFT code, 2 runs (129 atoms): 83 to 179 s each on one H100.", "a search for forms and paths with the learned potential PET-MAD-S 1.6, which only proposes structures (129 atoms): 2,037 s on 8 vCPUs (AMD EPYC)."]}